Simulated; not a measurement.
{"formula": "Na3CeSb3Se8", "space_group": "R-3m", "property": "Bader charges", "method": {"name": "r²SCAN+rVV10, with Bader's analysis of the density", "program": "our DFT code", "known_error": "In our tests on over 100 crystals, our DFT code's and VASP's mean charges of an element differed by 0.01 e in the median, and by about 0.3 e at most, in perchlorates, where our DFT code's match a calculation with all the electrons."}, "notes": ["A Bader charge is not an oxidation state: in a salt it's usually smaller, and in an alloy it also counts how the atoms share the space.", "Our own script averages the atoms' charges, and gives any maximum of the density on a bond between two like atoms of a non-metal or metalloid to those atoms.", "The values leave out spin–orbit coupling.", "The remaining notes are on the crystal's structure and ground state.", "r²SCAN leaves the 4f electron of trivalent Ce at the Fermi level, which can make an insulator a metal. A partly filled 4f shell has several states in r²SCAN, and a calculation can end in one that is up to 0.1 eV per atom above the lowest.", "Without spin–orbit coupling, a narrow gap in r²SCAN+rVV10 of a compound of Sb, Te, Hg or Tl can be too wide as well as too narrow."], "caution": "The crystal's structure or ground state is in some doubt; see the notes after the results.", "structure": {"cell": {"a": 8.245, "c": 20.727}, "sites": [["Na", "9d", 0.5, 0, 0.5], ["Ce", "3a", 0, 0, 0], ["Sb", "9e", 0.5, 0, 0], ["Se", "6c", 0, 0, 0.2541], ["Se", "18h", 0.1663, 0.8337, 0.0769]], "relaxed_in": "r²SCAN+rVV10", "starting_structure": "a calculated one from the Alexandria database"}, "values": {"mean_charges_e": {"Na": 0.85, "Ce": 1.82, "Sb": 1.09, "Se": -0.96}, "mean_basin_volumes_Å3": {"Na": 9.7, "Ce": 19.4, "Sb": 21.9, "Se": 36.4}}, "ground_state": {"method": "r²SCAN+rVV10", "program": "our DFT code", "energy_above_hull_meV_per_atom": 55, "magnetic_order": "none"}, "notes_on_the_results": {"notes": ["The remaining notes are on the crystal's structure and ground state.", "Its Ce comes out tetravalent, with no moment, which is doubtful in a compound without N, O, F or Cl: in our tests Ce was trivalent in all 30 such compounds that had a gap and a measured structure, though most of their formulas ask for that. So the real crystal, if it exists, may have moments on Ce, and then a narrower gap or none, whatever the method's usual error."]}, "run_times": {"this_property": ["Our DFT code, r²SCAN+rVV10 single point with Bader charges (15 atoms, 98 k-points): 2.2 min on 4 vCPUs (Intel Xeon)."]}}